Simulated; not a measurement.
{"formula": "Ba3CeTh2N6", "space_group": "C2/m", "property": "effective masses", "method": {"name": "r²SCAN without spin–orbit coupling or phonons, as the bare bands' conductivity masses, averaged over each edge's carriers at 300 K", "program": "The DFT code and BoltzTraP2 26.3.1", "known_error": "We have no test on f bands, whose masses depend strongly on the functional."}, "notes": ["A carrier's mass is the harmonic mean over directions.", "The distance to the next band is the least at one k-point, among the states within 0.1 eV of the edge.", "In reality an actinide's 5f bands are much changed by spin–orbit coupling and by correlation, which are left out, so the figures for any edge that is made of them are only a rough guide.", "Coordinates of k are in the reciprocal axes of the conventional cell.", "The remaining notes are on the crystal's structure and ground state.", "The ground state's two gaps alone don't show whether spin–orbit coupling has inverted the bands.", "With spin–orbit coupling a gap in r²SCAN is usually too narrow, unless the bands are inverted, so it needn't be nearer the real one than the gap without."], "caution": "Some of these results are doubtful; see the notes after them.", "values": {"electron_mass_mₑ": 0.45, "electron_masses_by_direction_mₑ": {"at 2° from the normal to the ab plane": 0.5, "across that direction": 0.43}, "electron_density_of_states_mass_mₑ": 1.1, "effective_density_of_conduction_states_at_300_K_per_cm3": 2.8e+19, "conduction_bottom_at": "zone-boundary point k = (0, 1, 0)", "distance_to_the_next_conduction_band_eV": 0.61, "hole_mass_mₑ": 0.7, "hole_masses_by_direction_mₑ": {"at 18° from a": 0.62, "along b": 0.71, "at 18° from the normal to the ab plane": 0.81}, "hole_density_of_states_mass_mₑ": 2.2, "effective_density_of_valence_states_at_300_K_per_cm3": 8.1e+19, "valence_top_at": "zone-boundary point k = (0, 1, 0)", "distance_to_the_next_valence_band_eV": 0.18}, "structure": {"cell": {"a": 6.49, "b": 11.243, "c": 6.774, "beta": 108.59}, "sites": [["Ba", "2a", 0, 0, 0], ["Ba", "4g", 0, 0.3355, 0], ["Ce", "2d", 0, 0.5, 0.5], ["Th", "4h", 0, 0.1669, 0.5], ["N", "4i", 0.2349, 0, 0.6939], ["N", "8j", 0.2293, 0.3351, 0.6942]], "relaxed_in": "r²SCAN", "starting_structure": "a calculated one from the Alexandria database"}, "ground_state": {"method": "r²SCAN", "program": "dft", "energy_above_hull_meV_per_atom": 33, "magnetic_order": "none"}, "notes_on_the_results": {"notes": ["The gap of these bands, 0.37 eV, is well under HSE06's with spin–orbit coupling, 0.81, so their edges may be other states than the real ones, or have other shapes.", "The conduction band may be cerium's 4f, which r²SCAN misplaces.", "The remaining notes are on the crystal's structure and ground state.", "In r²SCAN, a gap as narrow as this crystal's is often half the real one, or less."]}, "run_times": {"this_property": ["r²SCAN single point with band energies, 5 runs (12 atoms, 96 k-points): from 11 s (bands at 77 k-points) to 27 s (bands at 283 k-points) on 16 vCPUs (Intel Xeon), summing to 91 s.", "BoltzTraP2, band interpolation and Boltzmann transport (12 atoms, 6 bands, 590 irreducible k-points): 10 s on 4 vCPUs (Intel Xeon).", "Together these used 25 vCPU-minutes."]}}